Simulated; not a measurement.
{"formula": "Rb2Ag2BaI6", "space_group": "C2/m", "property": "electric field gradients and quadrupole couplings", "method": {"name": "r²SCAN+rVV10", "program": "dft", "known_error": "In our tests on 74 crystals, 83 quadrupole couplings of various elements lay typically 10% from the measured ones, and within 25% four times in five, though small ones can be far off."}, "notes": ["The gradients are for atoms at rest. Vzz is the tensor's principal value of largest size. A coupling is the size of eQVzz/h, for the isotope's tabulated quadrupole moment Q (Stone, IAEA, INDC(NDS)-0833, 2021). A site's number counts its element's sites in the structure's order.", "Spin–orbit coupling is left out, which can move the gradients at and beside I. In our tests it moved some heavy elements' by next to nothing, and Bi's in Bi₂Se₃ by over half.", "The remaining notes are on the crystal's structure and ground state.", "r²SCAN+rVV10 puts Cu's and Ag's filled d levels too high, so such a compound's gap is typically 1 to 2 eV too narrow, and can close."], "values": {"sites": {"Rb": {"Vzz_1e21_V_per_m2": -0.92, "asymmetry": 0.15, "isotope": "87Rb", "quadrupole_coupling_size_MHz": 2.98, "highest_NQR_line_MHz": 1.49}, "Ag": {"Vzz_1e21_V_per_m2": 12.2, "asymmetry": 0.37}, "Ba": {"Vzz_1e21_V_per_m2": -4.75, "asymmetry": 0.55, "isotope": "137Ba", "quadrupole_coupling_size_MHz": 27.1, "highest_NQR_line_MHz": 14.2}, "I1": {"Vzz_1e21_V_per_m2": 27.2, "asymmetry": 0.12, "Vzz_axis": "towards a neighbouring Ag", "isotope": "127I", "quadrupole_coupling_size_MHz": 452, "highest_NQR_line_MHz": 135}, "I2": {"Vzz_1e21_V_per_m2": 20.5, "asymmetry": 0.4, "Vzz_axis": "towards a neighbouring Ag", "isotope": "127I", "quadrupole_coupling_size_MHz": 341, "highest_NQR_line_MHz": 99.3}}}, "structure": {"cell": {"a": 15.392, "b": 8.683, "c": 8.591, "beta": 118.89}, "sites": [["Rb", "4i", 0.242, 0, 0.6977], ["Ag", "4i", 0.4466, 0, 0.3101], ["Ba", "2a", 0, 0, 0], ["I", "4i", 0.2447, 0, 0.12], ["I", "8j", 0.0721, 0.2555, 0.341]], "relaxed_in": "r²SCAN+rVV10", "starting_structure": "a calculated one from the Alexandria database"}, "ground_state": {"method": "r²SCAN+rVV10", "program": "dft", "energy_above_hull_meV_per_atom": 97, "magnetic_order": "none"}, "notes_on_the_results": {"notes": ["By Löwdin's projections, I1's p orbital along the axis of Vzz holds 1.72 electrons, and the two across it 1.91 each on average; I2's p orbital along the axis of Vzz holds 1.77 electrons, and the two across it 1.89 each on average. These counts move charge from anions to cations, so they compare only between sites with like neighbours, and to about 0.03 electron. In our tests an imbalance of under 0.2 electron followed the gradient poorly."]}, "run_times": {"this_property": ["r²SCAN+rVV10 single point with electric field gradients (11 atoms, 96 k-points): 20 s on 16 vCPUs (Intel Xeon).", "r²SCAN+rVV10 single point (11 atoms, 96 k-points): 20 s on 16 vCPUs (Intel Xeon).", "Together these used 11 vCPU-minutes."]}}